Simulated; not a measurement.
{"formula": "Zr4CoAl", "space_group": "I422", "property": "optical response and colour of a metal", "method": {"name": "r²SCAN", "program": "dft", "known_error": "In our tests on 21 metals, its reflectance near 633 nm missed the measured one by 4 percentage points in the median, but by 19 to 28 in copper, TiN and AuAl₂, and in an earlier test by 38 in VN."}, "notes": ["The spectrum is that of independent particles, without local fields or spin–orbit coupling. The free electrons' damping isn't calculated, but taken as 0.1 eV. The transitions between bands are smeared by 0.1 eV, and their lifetimes, which would smooth peaks and dips, are left out.", "A reflectance is a flat surface's at normal incidence, and the colour is that of its mirror reflection in daylight. They and ε are means over polarisations. The film is free-standing and has that mean ε, and the sunlight is AM1.5G. The sphere is far smaller than the wavelength, and a value for a range is a mean over photon energy.", "These are the figures of the magnetic order that is given, and can change much with that order. The plasma energy and colour can be far off if the moments are false.", "The lowest plasmon is taken as the first energy at which ε₁ rises through zero with an ε₂ under 2, or under 5 if that zero is sharp. The strongest peak of energy loss can lie far higher. Over 8 eV ε₁ often grazes zero, so the plasmon can be many eV wide, and another zero could have counted. Its energy hasn't been tested against measurement.", "The remaining notes are on the crystal's structure and ground state.", "r²SCAN puts the magnetic metals Cr, Fe and Co too low in energy beside many of their compounds, so one that has been made can seem unstable, most of all where that element is among its competing phases.", "r²SCAN can give a metal moments that are too large, or that the real one lacks, and can choose the wrong order."], "structure": {"cell": {"a": 6.694, "c": 5.284}, "sites": [["Zr", "8j", 0.3403, 0.8403, 0.25], ["Co", "2a", 0, 0, 0], ["Al", "2b", 0, 0, 0.5]], "relaxed_in": "r²SCAN", "starting_structure": "a calculated one from the Alexandria database"}, "values": {"unscreened_plasma_energy_of_free_electrons_eV": 2.49, "least_unscreened_plasma_energy_over_polarisations_eV": 2.07, "polarisation_of_plasmon_and_onset": "along c", "lowest_plasmon_eV": 16.53, "interband_onset_eV": null, "reflectance_percent": {"450 nm": 56, "550 nm": 57, "633 nm": 59, "650 nm": 60}, "permittivity_at_633_nm": {"ε1": -5.4, "ε2": 20}, "interband_ε2": {"0.5 eV": 131, "0.75 eV": 77, "1 eV": 48, "1.25 eV": 34, "1.5 eV": 26, "2 eV": 19, "3 eV": 11, "5 eV": 9.2}, "plasmonic_quality_−ε1/ε2_at_633_nm": 0.28, "colour_CIELAB": {"L*": 80, "a*": 1, "b*": 2, "C*": 2}, "sunlight_absorbed_by_an_opaque_piece_percent": 36, "daylight_through_a_10_nm_film_percent": 24, "width_of_hyperbolic_range_eV": 0.0, "absorption_of_a_small_sphere_in_water_um2_per_um3": {"400 to 700 nm": 17, "700 to 1350 nm": 4.6}, "mean_interband_ε2_from_800_to_2500_nm": 58}, "ground_state": {"method": "r²SCAN", "program": "dft", "energy_above_hull_meV_per_atom": 118, "magnetic_order": "ferromagnetic"}, "notes_on_the_results": {"notes": ["The free electrons' plasma energy is 2.49 eV (2.1 across c and 3.2 along c). The plasmon is given for light polarised along c, where the crystal conducts best. That polarisation's ε₁ first rises through zero at 7.57 eV, but with an ε₂ of 2.7 that is too damped to count as a plasmon. With such a loss a zero counts only if its width is under a fifth of its energy, and this one's width is 1.89 eV. The lowest zero that is sharp, or has little loss, is the plasmon at 16.53 eV. By axis, the lowest plasmons are: 7.35 eV (a zero at 3.90 eV is too damped) across c and none under 8 eV (a zero at 7.57 eV is too damped) along c.", "For light polarised along c, the ε₂ of the transitions between bands is already over 1 at 0.3 eV, the lowest energy that is looked at, so no onset is given. A clear window, in which it stays under 1 just above the plasmon, is looked for only where the plasmon lies under 5 eV.", "At 633 nm, by axis, ε is −2.6 + 19i across c and −11 + 20i along c. Depending on the polarisation, it reflects 56% across c and 66% along c, a contrast of 10 points.", "The absorption of a small sphere of it in water has no strong, clear peak between 0.5 and 5 eV, but rises to 57 μm² per μm³ by 5 eV. The sphere's plasmon needs ε₁ near −3.5 and a small ε₂.", "From 3.90 eV to 4.21 eV, ε₁ is negative for one polarisation and positive for another, and that is the widest of several such stretches. But to count as hyperbolic it has to be larger in size than ε₂ in both, and no such range is 0.05 eV wide. Within that stretch it comes nearest at 4.08 eV, where ε is 0.52 + 9.3i across c and −2.4 + 9.0i along c."]}, "run_times": {"this_property": ["r²SCAN single point with independent-particle optics (6 atoms, 12×12×12 k-mesh, 95 bands, k·p interpolation between the k-points, spin-polarised): 2.3 min on 16 vCPUs (Intel Xeon)."]}}